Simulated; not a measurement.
{"formula": "Bi2Sn2S5", "space_group": "P-3m1", "property": "effective masses", "method": {"name": "r²SCAN+rVV10 without spin–orbit coupling or phonons, as the bare bands' conductivity masses, averaged over each edge's carriers at 300 K", "program": "The DFT code and BoltzTraP2 26.3.1"}, "notes": ["A carrier's mass is the harmonic mean over directions.", "The distance to the next band is the least at one k-point, among the states within 0.1 eV of the edge.", "Spin–orbit coupling on its heavy atoms can change the masses markedly.", "Values are capped at 50 mₑ. A heavier mass is only rough, and the interpolation's noise can make it far too light.", "Coordinates of k are in the reciprocal axes of the conventional cell.", "The remaining notes are on the crystal's structure and ground state.", "The ground state's two gaps alone don't show whether spin–orbit coupling has inverted the bands.", "Without spin–orbit coupling, the gap in r²SCAN+rVV10 of a compound of Pb, Bi or Po can be far wider than the real one, as it is in PbTe and Bi₂Te₃.", "With spin–orbit coupling a gap in r²SCAN+rVV10 is usually too narrow, unless the bands are inverted, so it needn't be nearer the real one than the gap without."], "caution": "Some of these results are doubtful; see the notes after them.", "values": {"electron_mass_mₑ": 0.28, "electron_masses_by_direction_mₑ": {"in the ab plane": 0.19, "along c": "over 50"}, "electron_density_of_states_mass_mₑ": 0.53, "effective_density_of_conduction_states_at_300_K_per_cm3": 9.8e+18, "conduction_bottom_at": "Γ", "distance_to_the_next_conduction_band_eV": 0.77, "hole_mass_mₑ": 0.57, "hole_masses_by_direction_mₑ": {"in the ab plane": 0.62, "along c": 0.49}, "hole_density_of_states_mass_mₑ": 2.2, "effective_density_of_valence_states_at_300_K_per_cm3": 8.1e+19, "valence_top_at": "near k = (0, 0.41, 0.39)", "distance_to_the_next_valence_band_eV": 0.58}, "structure": {"cell": {"a": 4.047, "c": 16.063}, "sites": [["Bi", "2c", 0, 0, 0.3269], ["Sn", "2d", "1/3", "2/3", 0.1063], ["S", "1a", 0, 0, 0], ["S", "2d", "1/3", "2/3", 0.4142], ["S", "2d", "1/3", "2/3", 0.79]], "relaxed_in": "r²SCAN+rVV10", "starting_structure": "a calculated one, made by putting other elements into a structure from the Materials Project or the Crystallography Open Database and relaxing it with the learned potential PET-OMat"}, "ground_state": {"method": "r²SCAN+rVV10", "program": "dft", "energy_above_hull_meV_per_atom": 58, "magnetic_order": "none"}, "notes_on_the_results": {"notes": ["Electrons, whose edge lies at Γ: 0.19 mₑ in the ab plane and 51 along c, with a harmonic mean of 0.28. Their density-of-states mass, with all bands and valleys, is 0.53 mₑ. At the edge's own wavevector, the next band lies 1.11 eV higher. Among the states within 0.1 eV of the edge, that vertical distance falls to about 0.77 eV.", "Spin–orbit coupling may invert these bands, which would make these masses false."], "on_the_method": {"known_error": "Spin–orbit coupling takes much of this crystal's gap, so these masses can be far off, which our tests don't cover."}}, "run_times": {"this_property": ["r²SCAN+rVV10 single point with band energies, 2 runs (9 atoms, 144 k-points): 9 s (bands at 1 k-point) and 15 s (bands at 36 k-points) on 4 vCPUs (AMD EPYC).", "r²SCAN+rVV10 single point with band energies, 5 runs (9 atoms, 144 k-points): from 10 s (bands at 194 k-points) to 18 s (bands at 320 k-points) on 16 vCPUs (AMD EPYC), summing to 75 s.", "BoltzTraP2, band interpolation and Boltzmann transport (9 atoms, 2 bands, 638 irreducible k-points): 44 s on 4 vCPUs (AMD EPYC).", "Together these used 25 vCPU-minutes."]}}